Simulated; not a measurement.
{"formula": "Li3Ca3Bi2Sb", "space_group": "P-62m", "property": "Mössbauer parameters", "of": {"nucleus": "121Sb"}, "method": {"name": "r²SCAN+rVV10", "program": "dft", "known_error": "In our tests its isomer shifts missed 16 measured ones by 0.5 mm/s on average, and its quadrupole couplings missed 83 measured ones of various elements, three of them Sb's, by 10% in the median."}, "notes": ["The parameters are for atoms at rest. Velocities are for the γ ray of 37.13 keV. The coupling is eQVzz, for the ground level's tabulated quadrupole moment Q of −543 mb (Stone, IAEA, INDC(NDS)-0833, 2021).", "The isomer shift is against InSb, from the density at the nucleus by a straight line that is fitted to the measured shifts of 16 sites. In our tests that line put InSb itself at +0.47 mm/s, and not at zero. How well it ranks similar crystals hasn't been tested.", "Spin–orbit coupling is left out, which can move the gradients at and beside Bi and Sb. In our tests it moved some heavy elements' by next to nothing, and Bi's in Bi₂Se₃ by over half.", "The remaining notes are on the crystal's structure and ground state.", "Without spin–orbit coupling, the gap in r²SCAN+rVV10 of a compound of Pb, Bi or Po can be far wider than the real one, as it is in PbTe and Bi₂Te₃.", "With spin–orbit coupling a gap in r²SCAN+rVV10 is usually too narrow, so it needn't be nearer the real one than the gap without."], "structure": {"cell": {"a": 7.634, "c": 4.594}, "sites": [["Li", "3f", 0.233, 0, 0], ["Ca", "3g", 0.5795, 0, 0.5], ["Bi", "2c", "1/3", "2/3", 0], ["Sb", "1b", 0, 0, 0.5]], "relaxed_in": "r²SCAN+rVV10", "starting_structure": "a calculated one from the Alexandria database"}, "values": {"sites": {"Sb": {"isomer_shift_mm_per_s": 1.65, "quadrupole_coupling_mm_per_s": 1.08, "Vzz_1e21_V_per_m2": -2.47, "asymmetry": 0, "Vzz_axis": "along c"}}}, "ground_state": {"method": "r²SCAN+rVV10", "program": "dft", "energy_above_hull_meV_per_atom": 11, "magnetic_order": "none"}, "notes_on_the_results": {"notes": ["By Löwdin's projections, Sb's valence shell holds 1.61 s and 4.58 p electrons, of which the p orbital along the axis of Vzz holds 1.58 electrons, and the two across it 1.50 each on average. These counts move charge from anions to cations, so they compare only between sites with like neighbours, and to about 0.03 electron. In our tests an imbalance of under 0.2 electron followed the gradient poorly. In a few test crystals an s electron was worth about −19 mm/s of shift, and a p electron +1."]}, "run_times": {"this_property": ["r²SCAN+rVV10 single point with electric field gradients (9 atoms, 200 k-points): 17 s on 4 vCPUs (AMD EPYC).", "r²SCAN+rVV10 single point (9 atoms, 200 k-points): 22 s on 4 vCPUs (AMD EPYC).", "Together these used 2.6 vCPU-minutes."]}}